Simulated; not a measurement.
{"material": "amorphous In₆₁Zn₃₉ oxide", "nominal_atomic_percent": {"In": 26.46, "O": 56.62, "Zn": 16.92}, "how_its_cells_were_made": "The learned potential PET-MAD-S 1.6 cooled 6 melts of about 98 atoms (starting temperature 3000 to 3400 K) at 67 to 220 K/ps, with its pressure corrected to DFT's, to 45% of their starting temperature, and then to 300 K in a few ps. VASP, in r²SCAN+rVV10 without spin, then relaxed each glass's atoms and volume at 0 K. Springs kept the hot anions from pairing. So fast a quench leaves more disorder than a real glass has, and the composition may really crystallise or unmix.", "cells": 6, "density": {"method": "The volume that VASP's r²SCAN+rVV10 gave after the learned potential's quench.", "known_error": "It was 4% from the measured density (root mean square) in 45 oxide glasses and dense films.", "g_per_cm3": 6.49}, "thermal_conductivity": {"method": "Calculated by the harmonic theory of Allen and Feldman, in r²SCAN+rVV10 without spin, by our plane-wave PAW DFT code. That relaxed each cell's atoms again at its volume, to 0.003 eV/Å, and found its force constants by perturbation theory, at 500 eV and Γ. They were interpolated to 4×4×4 wavevectors, with the long-ranged forces of the Born charges. A mode's diffusivity sums its couplings to the others by the heat flux, and we gave that sum's delta function a Gaussian's standard deviation of 0.95 to 1 meV, which is four spacings of the lower half of the modes. The modes have Bose–Einstein statistics, and the structure is frozen at every temperature. Anharmonicity, the long free paths of sound waves, any electrons' heat and a film's interfaces are left out.", "known_error": "It usually reads low, and it failed its check on films. For about 55 bulk oxide glasses at room temperature, it gave a median 0.8 of the measured value, and 0.65 to 1.1 for eight in ten. About a quarter of those were measured as diffusivities, which we multiplied by our own heat capacities. For 19 oxide and nitride films the median was 0.8 too, but that range was 0.5 to 1.6, and it predicted the changes between one laboratory's films no better than assuming none. In–Zn and In–Ga–Zn oxides read 0.45 to 0.75, and no oxide of Hf or Zr could be checked. Other temperatures are nearly unchecked, and the cold values can be much lower still, as Si₃N₄'s was at 100 K.", "numerical_tests": "In tests on three to fourteen oxide cells each, other k-points, a higher cutoff or HSE06 moved the value at 300 K by under 2%. Twice the atoms moved Al₂O₃'s by 2%, and SiO₂'s by −1 ± 8%. VASP's force constants, with our own sum, agreed within 3% in two cells.", "cautions": ["Some of these results are doubtful; see the notes after them."], "at_300_k_w_per_m_k": 0.788, "its_standard_error_over_the_cells": 0.01, "by_cell_at_300_k_w_per_m_k": {"1": 0.746, "2": 0.793, "3": 0.796, "4": 0.767, "5": 0.841, "6": 0.784}, "thermal_diffusivity_at_300_k_mm2_per_s": 0.306, "by_temperature_w_per_m_k": {"100 K": 0.462, "150 K": 0.596, "200 K": 0.686, "250 K": 0.747, "300 K": 0.788, "400 K": 0.836, "500 K": 0.862, "600 K": 0.877}, "notes_on_the_results": {"cautions": ["In cells 2 and 5, the Bragg reflections are near or over our limit for a glass, so there may be some crystalline order."]}}, "minimum_thermal_conductivity": {"method": "Cahill and Pohl's formula, for comparison, with the speeds of sound from Voigt's averages of VASP's r²SCAN+rVV10 elastic constants. For those a learned potential proposed how the ions follow a strain.", "known_error": "For about 75 oxides and nitrides, the value at 300 K was a median 1.0 times the measured one, and 0.7 to 1.6 for eight in ten. Such cells' Young's moduli average about a fifth under the measured ones, so the speeds are probably a tenth low.", "longitudinal_and_transverse_speeds_km_per_s": [4.99, 2.44], "at_300_k_w_per_m_k": 0.89, "at_high_temperature_w_per_m_k": 1.0}, "thermodynamics": {"method": "Our harmonic sums over the same r²SCAN+rVV10 modes of our DFT code, at constant volume.", "known_error": "They weren't checked against measurements. They leave out anharmonicity, expansion, the glass transition and the configurational entropy.", "heat_capacity_j_per_g_k": {"100 K": 0.185, "150 K": 0.265, "200 K": 0.325, "250 K": 0.367, "300 K": 0.397, "400 K": 0.433, "500 K": 0.453, "600 K": 0.465}, "vibrational_entropy_at_300_k_j_per_k_and_mole_of_atoms": 23.0, "zero_point_energy_mev_per_atom": 58.5}, "vibrations": {"method": "Our sums over the same harmonic r²SCAN+rVV10 modes and Allen–Feldman diffusivities of our DFT code, with the cells pooled. A participation ratio is 1 where all atoms share a mode's energy equally.", "known_error": "They weren't checked against measurements. In four cells of various glasses, VASP's wavenumbers agreed within about 5 cm⁻¹ (root mean square). So small a cell describes the lowest band poorly, and overstates a localised mode's participation ratio.", "columns": ["per cent of the modes", "their mean diffusivity in mm²/s", "per cent of the conductivity at 300 K", "their mean participation ratio at Γ", "per cent of the infrared intensity at Γ, by the Born charges of every cell"], "by_wavenumber_per_cm": {"0 to 50": [1.9, 0.851, 6.7, 0.23, 0.3], "50 to 100": [10.8, 0.432, 18.8, 0.3, 1.3], "100 to 150": [13.5, 0.403, 21.5, 0.33, 2.0], "150 to 200": [9.9, 0.383, 14.6, 0.36, 3.7], "200 to 250": [8.4, 0.248, 7.7, 0.34, 5.0], "250 to 300": [6.6, 0.146, 3.4, 0.27, 9.1], "300 to 350": [6.5, 0.197, 4.3, 0.24, 15.2], "350 to 400": [6.7, 0.249, 5.2, 0.26, 19.4], "400 to 450": [7.3, 0.255, 5.4, 0.27, 18.0], "450 to 500": [7.1, 0.239, 4.5, 0.27, 10.1], "500 to 550": [7.0, 0.223, 3.9, 0.26, 6.9], "550 to 600": [6.6, 0.18, 2.7, 0.21, 3.8], "600 to 650": [4.8, 0.112, 1.1, 0.13, 3.3], "650 to 700": [2.5, 0.048, 0.2, 0.05, 1.5], "700 to 750": [0.3, 0.016, 0.0, 0.02, 0.3], "750 to 800": [0.1, 0.005, 0.0, 0.01, 0.1]}}, "dielectric_response": {"method": "Perturbation theory in r²SCAN+rVV10 by our DFT code, on a shifted 2×2×2 mesh, with the ions' part from the harmonic modes at Γ. One soft mode can dominate that part in a cell, so these are medians over every cell.", "known_error": "These weren't themselves checked against measurements. In 356 oxide cells both constants were a median 2% above those of a method in VASP, whose static constant erred by about 25% against measured oxides. That one was 1.6 to 1.8 times too high for five of nine films with much La or Zr, and only 0.4 to 0.6 of the four highest measured constants, those of Nb₂O₅, SrTa₂O₆, LaLuO₃ and a bismuth borate.", "electronic_dielectric_constant": 4.52, "static_dielectric_constant": 14.7, "mean_born_charges_e": {"In": 3.21, "O": -2.14, "Zn": 2.12}}, "notes_on_the_results": {"remarks": ["1 of the 6 melts showed Bragg peaks at first, and ended amorphous only when cooled again, faster."]}, "run_times": ["r²SCAN+rVV10 relaxation, perturbation theory with a field and Allen–Feldman sums in our DFT code, 6 runs (97 to 99 atoms): 598 to 830 s each on 16 vCPUs (AMD EPYC)."]}